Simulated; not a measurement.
{"formula": "Na3Sc2V3O12", "space_group": "Ia-3d", "property": "electric field gradients and quadrupole couplings", "method": {"name": "r²SCAN", "program": "dft", "known_error": "In our tests on 74 crystals, 83 quadrupole couplings of various elements lay typically 10% from the measured ones, and within 25% four times in five, though small ones can be far off."}, "notes": ["The gradients are for atoms at rest. Vzz is the tensor's principal value of largest size. A coupling is the size of eQVzz/h, for the isotope's tabulated quadrupole moment Q (Stone, IAEA, INDC(NDS)-0833, 2021).", "The remaining notes are on the crystal's structure and ground state.", "In a chromate or an alkali metal's vanadate, the gap in r²SCAN can be too wide, as four were by 15 to 23% in our tests."], "values": {"sites": {"Na": {"Vzz_1e21_V_per_m2": -0.42, "asymmetry": 0.13, "Vzz_axis": "along ⟨100⟩", "isotope": "23Na", "quadrupole_coupling_size_MHz": 1.07, "highest_NQR_line_MHz": 0.534}, "Sc": {"Vzz_1e21_V_per_m2": 1.49, "asymmetry": 0.0, "isotope": "45Sc", "quadrupole_coupling_size_MHz": 7.95, "highest_NQR_line_MHz": 1.7}, "V": {"Vzz_1e21_V_per_m2": -3.49, "asymmetry": 0.0, "isotope": "51V", "quadrupole_coupling_size_MHz": 4.39, "highest_NQR_line_MHz": 0.94}, "O": {"Vzz_1e21_V_per_m2": 2.6, "asymmetry": 0.4, "isotope": "17O", "quadrupole_coupling_size_MHz": 1.61, "highest_NQR_line_MHz": 0.468}}}, "structure": {"cell": {"a": 12.572}, "sites": [["Na", "24c", 0.125, 0, 0.25], ["Sc", "16a", 0, 0, 0], ["V", "24d", 0.375, 0, 0.25], ["O", "96h", 0.041, 0.0487, 0.6543]], "relaxed_in": "r²SCAN", "starting_structure": "a calculated one from the Materials Project"}, "ground_state": {"method": "r²SCAN", "program": "dft", "energy_above_hull_meV_per_atom": 0, "magnetic_order": "none"}, "notes_on_the_results": {"notes": ["Among the atoms of Na, Vzz lies along 3 different directions."]}, "run_times": {"this_property": ["r²SCAN single point with electric field gradients (80 atoms, 4×4×4 k-mesh): 56 s on 16 vCPUs (Intel Xeon)."]}}